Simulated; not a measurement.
{"formula": "K3Pa3PuTe8", "space_group": "R-3m", "property": "Bader charges", "method": {"name": "r²SCAN+rVV10, with Bader's analysis of the density", "program": "our DFT code", "known_error": "In our tests on over 100 crystals, our DFT code's and VASP's mean charges of an element differed by 0.01 e in the median, and by about 0.3 e at most, in perchlorates, where our DFT code's match a calculation with all the electrons."}, "notes": ["Sites are numbered by element in the order of the structure's list, and are given only where an element's atoms differ by 0.05 e or more.", "A Bader charge is not an oxidation state: in a salt it's usually smaller, and in an alloy it also counts how the atoms share the space.", "Our own script averages the atoms' charges, and gives any maximum of the density on a bond between two like atoms of a non-metal or metalloid to those atoms.", "Electrons between the atoms, as in an electride, count as an atom's unless the density has a maximum there.", "The values leave out spin–orbit coupling.", "The remaining notes are on the crystal's structure and ground state.", "Few compounds of Pa have been made, so a missing competing phase is likelier than usual.", "A partly filled 5f shell has several states in r²SCAN, and a calculation can end in one that is up to 0.1 eV per atom above the lowest, with another gap and another ranking of the magnetic orders. In our tests, r²SCAN's volumes for metals with moments on uranium, plutonium or americium ran from 6% too small to 15% too large.", "DFT can miss strong correlation in the 5f bands of protactinium and plutonium, so the real states at the Fermi level may be quite different.", "r²SCAN+rVV10 can give a metal moments that are too large, or that the real one lacks, and can choose the wrong order."], "caution": "The crystal's structure or ground state is in some doubt; see the notes after the results.", "structure": {"cell": {"a": 8.922, "c": 24.698}, "sites": [["K", "9d", 0.5, 0, 0.5], ["Pa", "9e", 0.5, 0, 0], ["Pu", "3a", 0, 0, 0], ["Te", "6c", 0, 0, 0.2608], ["Te", "18h", 0.163, 0.837, 0.5943]], "relaxed_in": "r²SCAN+rVV10", "starting_structure": "a calculated one from the Alexandria database"}, "values": {"mean_charges_e": {"K": 0.8, "Pa": 1.82, "Pu": 1.51, "Te": -1.17}, "charges_of_unlike_sites_e": {"Te1": -1.21, "Te2": -1.16}, "mean_basin_volumes_Å3": {"K": 22.5, "Pa": 24.0, "Pu": 23.9, "Te": 49.6}}, "ground_state": {"method": "r²SCAN+rVV10", "program": "our DFT code", "energy_above_hull_meV_per_atom": 30, "magnetic_order": "antiferromagnetic"}, "notes_on_the_results": {"notes": ["The remaining notes are on the crystal's structure and ground state.", "The ground state's moments on protactinium and plutonium are the spins alone, without the orbital moments that spin–orbit coupling brings. The real moments on protactinium and plutonium, and their order, may be quite different, and in many such metals they vanish.", "Spin–orbit coupling takes the ground state's density of states at the Fermi level from 0.62 to 0.84 per eV per atom. So large a change may come from a sharp peak, and is then unreliable."]}, "run_times": {"this_property": ["Our DFT code, r²SCAN+rVV10 single point with Bader charges (30 atoms, 100 k-points, spin-polarised): 9.4 min on 16 vCPUs (Intel Xeon)."]}}